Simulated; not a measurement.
{"formula": "MgPtTe2", "space_group": "Immm", "property": "plasma frequency and Fermi velocity", "method": {"name": "r²SCAN+rVV10", "program": "The DFT code and BoltzTraP2 26.3.1", "known_error": "In our tests on 28 metals, its plasma frequencies missed the measured ones by 13% in the median and were mostly too high, most of all in the magnets Fe and FeSn, at 1.7 and 2.6 times the measured."}, "notes": ["BoltzTraP2 interpolated the bands from 306 irreducible k-points. The sums over the Fermi surface are at 300 K, without spin–orbit coupling. The plasma frequency is Drude's, unscreened. All electrons are taken to have one mean free path λ, which isn't calculated. Correlations that make electrons heavier are left out."], "structure": {"cell": {"a": 3.889, "b": 4.42, "c": 12.504}, "sites": [["Mg", "2a", 0, 0, 0], ["Pt", "2c", 0.5, 0.5, 0], ["Te", "4j", 0.5, 0, 0.3533]], "relaxed_in": "r²SCAN+rVV10", "starting_structure": "a calculated one from the Alexandria database"}, "values": {"plasma_frequency_eV": 1.53, "rms_fermi_velocity_1e5_m_per_s": 4.58, "resistivity_times_mean_free_path_1e-16_ohm_m2": 101, "lowest_plasma_frequency_eV": 1.03, "highest_plasma_frequency_eV": 1.84, "resistivity_times_mean_free_path_along_best_axis_1e-16_ohm_m2": 73.0, "resistivity_times_mean_free_path_along_worst_axis_1e-16_ohm_m2": 183}, "ground_state": {"method": "r²SCAN+rVV10", "program": "dft", "energy_above_hull_meV_per_atom": 111, "magnetic_order": "none"}, "notes_on_the_results": {"notes": ["The plasma frequency is 1.84 eV along b, 1.61 along a and 1.03 along c, with a root mean square of 1.53. On their own k-mesh, these sums have 0.12 states per eV and atom at the Fermi level.", "The resistivity times λ is 73.0 × 10⁻¹⁶ Ω m² along b, 94.9 along a and 183 along c, with a harmonic mean of 101."]}, "run_times": {"this_property": ["r²SCAN+rVV10 single point with band energies (4 atoms, 400 k-points, bands at 130 k-points): 16 s on 4 vCPUs (Intel Xeon).", "r²SCAN+rVV10 single point with band energies, 2 runs (4 atoms, 400 k-points): 6 s (bands at 306 k-points) and 6 s (bands at 320 k-points) on 16 vCPUs.", "BoltzTraP2, band interpolation and Boltzmann transport, 2 runs (4 atoms, 2 bands): 3 s (130 irreducible k-points) and 3 s (306 irreducible k-points) on 4 vCPUs (Intel Xeon).", "Together these used 4.7 vCPU-minutes."]}}